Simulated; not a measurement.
{"material": "amorphous Ta₅₈Ti₄₂ oxide", "family": "amorphous high-κ oxides", "design": {"base": "Ta", "second": "Ti", "second_percent": 42, "third": null, "third_percent": 0, "fourth": null, "fourth_percent": 0, "nitrogen": 0}, "nominal_atomic_percent": {"O": 69.6, "Ta": 17.63, "Ti": 12.77}, "method": "One cell of this glass, which learned potentials quenched from the melt and DFT then relaxed. One cell's values scatter about the glass's. Springs kept the hot anions from pairing. So fast a quench leaves more disorder than a real glass has, and the composition may really crystallise or unmix. VASP then calculated the cells in r²SCAN+rVV10 at one k-point, without spin. A cell counts as relaxed if no force is over 0.15 eV/Å. A learned potential proposes how the ions follow a strain or a field, and directions in which it slides are pinned. That can leave one cell's modulus a fifth too high. The moduli are Voigt's averages, an upper bound. Neighbours are counted within 1.32 times the cation's usual distance to its three nearest anions, and their means are over the cations. The mean bond length averages each kind of bond's median. The formation energy is from the elements' crystals and molecules, whose runs had their own cutoff and k-meshes, with no correction. The electrons' responses are plain r²SCAN's. The spectrum is of independent electrons on a finer mesh, with the empty bands raised by HSE06's shift. Tauc's line is fitted where α is 30,000 to 200,000 per cm, and no gap is given where it ends well below the cells' lowest transitions. The index is at 633 nm, from ε∞ in a finite field, with that spectrum's dispersion.", "check_against_measurements": {"summary": "Against measurements on dense films and bulk glasses of oxides and oxynitrides, this method's mean error, and its root-mean-square error in a change, were: density 1% low and 5% (45 cases); Young's modulus 18% low and 21% (29 cases); index 1% high and 3% (34 cases); dielectric constant κ 3% low and 37% (76 cases); Tauc gap 13% low and 23% (31 cases, and 1 with no value). Over amorphous materials of all sorts, they were 1% high and 2% for 50 bond lengths, and 1% high and 13% for 53 coordination numbers. No formation energy or thermal conductivity was compared.", "properties": {"density": {"bar": "met", "least_change_taken_as_resolved": "12%"}, "Young's modulus": {"bar": "missed, with an error in a change of 21% (23% among films), against a bar of 11% and 64% for predicting no change", "least_change_taken_as_resolved": "26%"}, "refractive index": {"bar": "missed, with an error in a change of 4.1% among films, against a bar of 3.5% and 19% for predicting no change", "least_change_taken_as_resolved": "7%"}, "dielectric constant κ": {"bar": "missed, with an error in a change of 37% (45% among films), against a bar of 15% and 90% for predicting no change", "least_change_taken_as_resolved": "57%"}, "Tauc gap": {"bar": "missed, with an error in a change of 23%, against a bar of 9% and 39% for predicting no change", "least_change_taken_as_resolved": "26%"}, "mean bond length": {"bar": "missed, with an error in a change of 2.7% among films, against a bar of 2% and 22% for predicting no change", "least_change_taken_as_resolved": "4%"}, "mean coordination number": {"bar": "missed, with an error in a change of 13% (15% among films), against a bar of 10% and 69% for predicting no change", "least_change_taken_as_resolved": "17%"}}}, "atoms_in_the_cell": {"O": 71, "Ta": 18, "Ti": 13}, "density_g_per_cm3": 6.318, "youngs_modulus_gpa": 90.12, "mean_coordination": 5.742, "mean_bond_length_angstrom": 1.949, "formation_energy_ev_per_atom": -3.11, "static_dielectric_constant": 24.445, "refractive_index": 2.229, "tauc_gap_ev": 4.25, "bulk_modulus_gpa": 87.092, "shear_modulus_gpa": 33.942, "electronic_dielectric_constant": 4.724, "hse06_gap_between_levels_at_gamma_ev": 4.206, "failures": [], "structure_from_the_learned_potential": {"cubic_cell_side_angstrom": 10.993, "positions_angstrom": {"O": [[5.307, 4.449, 2.248], [0.663, 8.374, 4.418], [2.714, 1.98, 7.021], [0.456, 1.041, 9.169], [3.655, 3.142, 4.463], [3.832, 6.131, 4.031], [3.139, 10.857, 8.398], [10.248, 8.129, 7.122], [3.716, 6.101, 0.911], [10.13, 3.094, 4.142], [0.125, 7.866, 1.792], [9.626, 5.614, 2.479], [0.581, 5.614, 0.326], [8.167, 1.698, 8.379], [9.933, 1.289, 1.749], [5.44, 2.479, 6.898], [4.079, 4.712, 6.803], [1.774, 6.755, 6.232], [1.134, 4.191, 5.538], [4.322, 10.761, 0.43], [2.496, 1.463, 10.848], [9.306, 8.914, 4.483], [8.948, 4.74, 10.714], [1.426, 9.389, 6.823], [6.466, 1.236, 0.269], [7.046, 2.305, 2.537], [0.526, 2.97, 0.268], [1.717, 3.435, 8.925], [4.311, 1.885, 9.193], [9.39, 10.688, 6.425], [2.141, 4.427, 2.057], [2.725, 8.096, 8.512], [6.051, 10.935, 8.362], [10.328, 10.484, 0.117], [10.039, 3.541, 8.867], [6.529, 6.897, 3.561], [4.87, 5.835, 9.592], [0.255, 8.532, 9.405], [9.272, 7.546, 10.779], [6.297, 3.824, 4.778], [0.31, 0.154, 4.773], [8.675, 9.717, 8.934], [9.9, 6.115, 4.935], [2.089, 7.755, 0.17], [5.21, 8.178, 1.951], [4.052, 2.045, 1.968], [3.729, 10.197, 2.896], [4.389, 8.458, 10.582], [3.918, 3.536, 0.114], [8.79, 1.888, 10.766], [7.449, 9.095, 6.515], [1.283, 1.798, 2.73], [6.546, 3.709, 10.352], [10.544, 6.117, 8.604], [7.669, 7.188, 8.649], [8.748, 0.569, 3.711], [1.894, 5.926, 9.054], [0.982, 6.115, 3.434], [6.403, 9.596, 4.146], [4.92, 8.49, 7.647], [6.756, 6.054, 0.922], [1.754, 10.049, 0.872], [8.53, 7.833, 2.27], [7.402, 4.209, 7.815], [7.423, 10.246, 1.756], [3.571, 8.728, 5.212], [5.305, 1.072, 4.085], [2.619, 7.899, 2.608], [7.117, 0.576, 6.01], [4.214, 10.839, 6.167], [6.248, 6.194, 6.255]], "Ta": [[1.028, 7.321, 7.959], [2.186, 2.726, 1.353], [0.422, 4.645, 9.648], [10.813, 9.508, 5.814], [10.105, 7.441, 3.403], [7.925, 1.016, 1.519], [5.979, 4.274, 6.553], [8.194, 3.379, 9.367], [4.641, 1.555, 0.041], [7.843, 10.987, 7.777], [8.62, 6.145, 0.906], [3.445, 9.223, 1.156], [1.84, 6.323, 1.561], [6.524, 7.711, 7.277], [5.352, 2.825, 3.376], [2.826, 3.542, 6.039], [2.507, 7.381, 4.561], [10.567, 1.391, 3.564]], "Ti": [[6.831, 8.59, 2.627], [2.147, 1.632, 8.953], [3.542, 7.057, 9.95], [5.245, 4.808, 0.068], [0.376, 9.012, 0.246], [7.966, 10.438, 4.973], [9.326, 8.008, 8.982], [5.157, 6.298, 2.683], [10.876, 4.802, 4.303], [3.3, 9.474, 7.274], [10.552, 1.31, 10.764], [4.732, 0.968, 7.596], [4.661, 10.397, 4.358]]}}, "structure_relaxed_by_dft": {"cubic_cell_side_angstrom": 10.964, "positions_angstrom": {"O": [[5.242, 4.438, 2.235], [0.66, 8.338, 4.402], [2.751, 1.887, 6.96], [0.45, 1.033, 9.124], [3.642, 3.182, 4.493], [3.836, 6.091, 4.052], [3.113, 10.821, 8.381], [10.223, 8.104, 7.105], [3.685, 6.093, 0.845], [10.1, 3.09, 4.17], [0.131, 7.812, 1.782], [9.594, 5.595, 2.478], [0.554, 5.62, 0.273], [8.168, 1.687, 8.372], [9.938, 1.341, 1.735], [5.41, 2.483, 6.835], [4.094, 4.731, 6.84], [1.768, 6.725, 6.229], [1.141, 4.181, 5.585], [4.276, 10.757, 0.393], [2.483, 1.46, 10.784], [9.28, 8.899, 4.485], [8.782, 4.682, 10.758], [1.427, 9.353, 6.808], [6.471, 1.137, 0.269], [7.01, 2.305, 2.518], [0.574, 3.025, 0.179], [1.741, 3.416, 8.707], [4.312, 1.883, 9.149], [9.373, 10.668, 6.415], [2.134, 4.452, 2.02], [2.702, 8.11, 8.533], [6.042, 10.896, 8.335], [10.273, 10.469, 0.11], [9.982, 3.577, 8.879], [6.51, 6.885, 3.562], [4.902, 5.822, 9.549], [0.245, 8.511, 9.403], [9.24, 7.491, 10.756], [6.323, 3.83, 4.738], [0.328, 0.142, 4.747], [8.653, 9.66, 8.906], [9.859, 6.116, 4.948], [2.1, 7.785, 0.162], [5.172, 8.157, 1.963], [4.061, 2.034, 1.95], [3.711, 10.181, 2.878], [4.424, 8.44, 10.578], [3.841, 3.536, 0.098], [8.759, 1.884, 10.759], [7.404, 9.093, 6.484], [1.309, 1.853, 2.724], [6.434, 3.596, 10.371], [10.532, 6.104, 8.589], [7.653, 7.131, 8.622], [8.739, 0.584, 3.667], [1.931, 5.911, 9.026], [0.962, 6.079, 3.441], [6.382, 9.586, 4.121], [4.89, 8.413, 7.669], [6.673, 6.058, 0.942], [1.711, 10.049, 0.932], [8.508, 7.804, 2.277], [7.342, 4.198, 7.838], [7.441, 10.184, 1.755], [3.557, 8.701, 5.195], [5.258, 1.078, 4.103], [2.615, 7.857, 2.603], [7.124, 0.606, 5.988], [4.265, 10.756, 6.181], [6.274, 6.195, 6.198]], "Ta": [[1.033, 7.316, 7.944], [2.21, 2.75, 1.304], [0.492, 4.597, 9.584], [10.784, 9.49, 5.786], [10.074, 7.401, 3.418], [7.928, 1.011, 1.533], [5.973, 4.289, 6.517], [8.137, 3.358, 9.384], [4.67, 1.577, 0.028], [7.838, 10.947, 7.763], [8.557, 6.128, 0.933], [3.434, 9.223, 1.152], [1.794, 6.321, 1.535], [6.513, 7.688, 7.26], [5.318, 2.838, 3.38], [2.833, 3.533, 6.109], [2.502, 7.336, 4.548], [10.584, 1.409, 3.547]], "Ti": [[6.81, 8.587, 2.601], [2.162, 1.58, 8.896], [3.573, 7.058, 9.919], [5.202, 4.809, 0.071], [0.381, 8.989, 0.261], [7.942, 10.442, 4.938], [9.306, 7.944, 8.953], [5.139, 6.293, 2.683], [10.851, 4.778, 4.364], [3.295, 9.431, 7.252], [10.519, 1.285, 10.711], [4.741, 0.976, 7.555], [4.648, 10.371, 4.35]]}}, "run_times": ["melt and quench on the learned potential PET-MAD-S 1.6 (with VASP's single points, to correct its pressure), 6 runs (102 atoms): 4,856 to 12,454 s each on 4 vCPUs (AMD EPYC, Intel Xeon).", "r²SCAN+rVV10 relaxation in VASP, 6 runs (102 atoms): 874 to 2,028 s each on 16 vCPUs (AMD EPYC, Intel Xeon).", "r²SCAN response to a field in VASP, 4 runs (102 atoms): 1,545 to 2,918 s each on 16 vCPUs (AMD EPYC, Intel Xeon).", "r²SCAN+rVV10 force constants in VASP, 4 runs (102 atoms): 640 to 1,084 s each on 16 vCPUs (AMD EPYC).", "r²SCAN+rVV10 elastic constants in VASP, 6 runs (102 atoms): 1,020 to 2,391 s each on 16 vCPUs (AMD EPYC, Intel Xeon).", "HSE06 levels in VASP, 4 runs (102 atoms): 311 to 452 s each on 16 vCPUs (AMD EPYC).", "r²SCAN optical spectrum in VASP, 4 runs (102 atoms): 550 to 1,140 s each on 16 vCPUs (AMD EPYC, Intel Xeon)."]}